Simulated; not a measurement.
{"formula": "CrSbO4", "space_group": "I4_1md", "property": "Bader charges", "method": {"name": "r²SCAN+U (U = 1 eV on Cr), with Bader's analysis of the density", "program": "our DFT code", "known_error": "In our tests on over 100 crystals, our DFT code's and VASP's mean charges of an element differed by 0.01 e in the median, and by about 0.3 e at most, in perchlorates, where our DFT code's match a calculation with all the electrons."}, "notes": ["A Bader charge is not an oxidation state: in a salt it's usually smaller, and in an alloy it also counts how the atoms share the space.", "Our own script averages the atoms' charges, and gives any maximum of the density on a bond between two like atoms of a non-metal or metalloid to those atoms.", "The values leave out spin–orbit coupling.", "The remaining notes are on the crystal's structure and ground state.", "In our tests on oxides, the gap in r²SCAN with a U missed measured ones by 0.5 eV on average, and was about as often too wide as too narrow.", "r²SCAN+U can choose the wrong magnetic order, or give one to a crystal that really has none."], "structure": {"cell": {"a": 6.512, "c": 6.127}, "sites": [["Cr", "4a", 0, 0, 0], ["Sb", "4a", 0, 0, 0.4874], ["O", "8b", 0, 0.1917, 0.7415], ["O", "8b", 0, 0.1955, 0.2452]], "relaxed_in": "r²SCAN+U (U = 1 eV on Cr)", "starting_structure": "a calculated one from the Alexandria database"}, "values": {"mean_charges_e": {"Cr": 1.94, "Sb": 3.1, "O": -1.26}, "mean_basin_volumes_Å3": {"Cr": 7.8, "Sb": 8.9, "O": 12.1}}, "ground_state": {"method": "r²SCAN+U", "program": "our DFT code", "energy_above_hull_meV_per_atom": 0, "magnetic_order": "antiferromagnetic"}, "run_times": {"this_property": ["Our DFT code, r²SCAN+U single point with Bader charges (12 atoms, 7×7×7 k-mesh, spin-polarised): 27 s on 16 vCPUs (Intel Xeon)."]}}